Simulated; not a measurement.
{"formula": "LiInS2", "space_group": "Pna2_1", "property": "Raman spectrum", "method": {"name": "harmonic modes at Γ, from force constants, Born charges and Raman tensors by perturbation theory in r²SCAN, with Placzek's formula for a powder's areas at 532 nm and 300 K, off resonance", "program": "The DFT code, with our own scripts for the modes, their symmetries and their areas", "known_error": "In our tests on 40 insulators, half of 110 measured Raman lines were met within 1.4%, and nine in ten within 7%; the line of largest area was the one that is measured strongest in 8 of 10 crystals (whose spectra we took from memory), and no efficiency was set against a measured one."}, "notes": ["Strongest means of largest area. Widths aren't calculated, and a narrow line may stand taller.", "Only a few kinds of bond are examined in naming a mode's motion, so it may also stretch others.", "Stability away from Γ wasn't calculated.", "The remaining notes are on the crystal's structure and ground state.", "The gap in r²SCAN is typically 20 to 30% too narrow, by our tests."], "caution": "Some of these results are doubtful; see the notes after them.", "values": {"lines_allowed_by_symmetry": 45, "strongest_line_cm-1": 264, "strongest_line_percent_of_area": 38, "strongest_line_efficiency_1e-9_per_cm_per_sr": 540, "total_efficiency_1e-9_per_cm_per_sr": 1400, "lines": [{"frequency_cm-1": 56, "symmetry": "A1", "area_percent_of_strongest": 8, "kinetic_energy_and_motion": "In 77%, S 22%"}, {"frequency_cm-1": 60, "symmetry": "A2", "area_percent_of_strongest": 1, "kinetic_energy_and_motion": "In 69%, S 29%"}, {"frequency_cm-1": 61, "symmetry": "B1", "area_percent_of_strongest": 1, "kinetic_energy_and_motion": "In 67%, S 30%"}, {"frequency_cm-1": 68, "symmetry": "A2", "area_percent_of_strongest": "<1", "kinetic_energy_and_motion": "In 81%, S 19%"}, {"frequency_cm-1": 88, "symmetry": "A1", "area_percent_of_strongest": "<1", "kinetic_energy_and_motion": "In 75%, S 22%"}, {"frequency_cm-1": 93, "symmetry": "B1", "area_percent_of_strongest": 3, "kinetic_energy_and_motion": "In 67%, S 29%"}, {"frequency_cm-1": 95, "symmetry": "B2", "area_percent_of_strongest": "<1", "kinetic_energy_and_motion": "In 71%, S 26%"}, {"frequency_cm-1": 105, "symmetry": "B2", "area_percent_of_strongest": 2, "kinetic_energy_and_motion": "In 84%"}, {"frequency_cm-1": 115, "symmetry": "A1", "area_percent_of_strongest": 15, "kinetic_energy_and_motion": "S 80%, Li 15%"}, {"frequency_cm-1": 117, "symmetry": "A2", "area_percent_of_strongest": 6, "kinetic_energy_and_motion": "In 80%, S 18%"}, {"frequency_cm-1": 127, "symmetry": "B1", "area_percent_of_strongest": 9, "kinetic_energy_and_motion": "S 64%, In 24%"}, {"frequency_cm-1": 128, "symmetry": "A2", "area_percent_of_strongest": 6, "kinetic_energy_and_motion": "S 80%"}, {"frequency_cm-1": 131, "symmetry": "A1", "area_percent_of_strongest": 18, "kinetic_energy_and_motion": "S 66%, In 22%"}, {"frequency_cm-1": 145, "symmetry": "B2", "area_percent_of_strongest": 3, "kinetic_energy_and_motion": "S 70%, In 16%"}, {"frequency_cm-1": 158, "symmetry": "A2", "area_percent_of_strongest": "<1", "kinetic_energy_and_motion": "S 84%"}, {"frequency_cm-1": 167, "symmetry": "B1", "area_percent_of_strongest": "<1", "kinetic_energy_and_motion": "S 78%, In 15%"}, {"frequency_cm-1": 191, "symmetry": "B2", "area_percent_of_strongest": "<1", "kinetic_energy_and_motion": "S 97%"}, {"frequency_cm-1": 251, "symmetry": "A2", "area_percent_of_strongest": 1, "kinetic_energy_and_motion": "S 80%; stretches In–S"}, {"frequency_cm-1": 263, "symmetry": "B1", "area_percent_of_strongest": 22, "kinetic_energy_and_motion": "S 72%, In 19%; stretches In–S"}, {"frequency_cm-1": 264, "symmetry": "A1", "area_percent_of_strongest": 100, "kinetic_energy_and_motion": "S 87%; stretches In–S"}, {"frequency_cm-1": 269, "symmetry": "A1", "area_percent_of_strongest": 29, "kinetic_energy_and_motion": "S 73%, In 21%; stretches In–S"}, {"frequency_cm-1": 272, "symmetry": "B2", "area_percent_of_strongest": 5, "kinetic_energy_and_motion": "S 57%, In 30%; stretches In–S"}, {"frequency_cm-1": 283, "symmetry": "B2", "area_percent_of_strongest": 2, "kinetic_energy_and_motion": "S 62%, In 23%; stretches In–S"}, {"frequency_cm-1": 293, "symmetry": "A2", "area_percent_of_strongest": "<1", "kinetic_energy_and_motion": "S 73%, In 24%; stretches In–S"}, {"frequency_cm-1": 299, "symmetry": "B1", "area_percent_of_strongest": "<1", "kinetic_energy_and_motion": "S 74%, In 22%; stretches In–S"}, {"frequency_cm-1": 307, "symmetry": "A1", "area_percent_of_strongest": 6, "kinetic_energy_and_motion": "S 82%, In 15%; stretches In–S"}, {"frequency_cm-1": 312, "symmetry": "B1", "area_percent_of_strongest": 3, "kinetic_energy_and_motion": "S 81%; stretches In–S"}, {"frequency_cm-1": 313, "symmetry": "A2", "area_percent_of_strongest": 1, "kinetic_energy_and_motion": "S 78%; stretches In–S"}, {"frequency_cm-1": 318, "symmetry": "A1", "area_percent_of_strongest": 5, "kinetic_energy_and_motion": "S 78%; stretches In–S"}, {"frequency_cm-1": 319, "symmetry": "B2", "area_percent_of_strongest": 2, "kinetic_energy_and_motion": "S 88%; stretches In–S"}, {"frequency_cm-1": 324, "symmetry": "B1", "area_percent_of_strongest": "<1", "kinetic_energy_and_motion": "S 82%; stretches In–S"}, {"frequency_cm-1": 326, "symmetry": "A2", "area_percent_of_strongest": 4, "kinetic_energy_and_motion": "S 79%; stretches In–S"}, {"frequency_cm-1": 327, "symmetry": "B2", "area_percent_of_strongest": 2, "kinetic_energy_and_motion": "S 91%; stretches In–S"}, {"frequency_cm-1": 338, "symmetry": "A1", "area_percent_of_strongest": "<1", "kinetic_energy_and_motion": "Li 81%, S 19%; stretches Li–S"}, {"frequency_cm-1": 340, "symmetry": "A2", "area_percent_of_strongest": "<1", "kinetic_energy_and_motion": "Li 77%, S 22%; stretches Li–S"}, {"frequency_cm-1": 343, "symmetry": "B2", "area_percent_of_strongest": "<1", "kinetic_energy_and_motion": "Li 73%, S 26%; stretches Li–S"}, {"frequency_cm-1": 345, "symmetry": "A1", "area_percent_of_strongest": "<1", "kinetic_energy_and_motion": "Li 79%, S 20%; stretches Li–S"}, {"frequency_cm-1": 348, "symmetry": "A2", "area_percent_of_strongest": "<1", "kinetic_energy_and_motion": "Li 84%, S 16%; stretches Li–S"}, {"frequency_cm-1": 348, "symmetry": "B1", "area_percent_of_strongest": "<1", "kinetic_energy_and_motion": "Li 87%; stretches Li–S"}, {"frequency_cm-1": 351, "symmetry": "B2", "area_percent_of_strongest": "<1", "kinetic_energy_and_motion": "Li 83%, S 17%; stretches Li–S"}, {"frequency_cm-1": 358, "symmetry": "B1", "area_percent_of_strongest": "<1", "kinetic_energy_and_motion": "Li 77%, S 22%; stretches Li–S"}, {"frequency_cm-1": 361, "symmetry": "A1", "area_percent_of_strongest": "<1", "kinetic_energy_and_motion": "Li 83%, S 17%; stretches Li–S"}, {"frequency_cm-1": 362, "symmetry": "B1", "area_percent_of_strongest": "<1", "kinetic_energy_and_motion": "Li 78%, S 21%; stretches Li–S"}, {"frequency_cm-1": 366, "symmetry": "B2", "area_percent_of_strongest": "<1", "kinetic_energy_and_motion": "Li 84%, S 16%; stretches Li–S"}, {"frequency_cm-1": 380, "symmetry": "A2", "area_percent_of_strongest": "<1", "kinetic_energy_and_motion": "Li 75%, S 23%; stretches Li–S"}], "optical_modes_by_where_symmetry_allows_them": {"Raman": "12A2", "Raman and infrared": "11A1 + 11B1 + 11B2"}, "mean_electronic_permittivity": 4.58}, "structure": {"cell": {"a": 6.934, "b": 8.095, "c": 6.527}, "sites": [["Li", "4a", 0.0852, 0.1242, 0], ["In", "4a", 0.0812, 0.6256, 0.0019], ["S", "4a", 0.081, 0.6279, 0.3818], ["S", "4a", 0.083, 0.1231, 0.3751]], "relaxed_in": "r²SCAN", "starting_structure": "a measured one from the Crystallography Open Database"}, "measured": ["The measured highest infrared-active phonon that isn't an LO mode is 400 cm⁻¹, at room temperature, by infrared reflectivity, on a single crystal (Fossier et al., arXiv:physics/0307082, 2003).", "A measured frequency includes anharmonicity, which a harmonic one leaves out, and a mode that the measurement doesn't see can lie higher."], "ground_state": {"method": "r²SCAN", "program": "dft", "energy_above_hull_meV_per_atom": 0, "magnetic_order": "none"}, "notes_on_the_results": {"notes": ["This crystal's measured lines, matched by symmetry and order, are from Fossier et al. (arXiv:physics/0307082; at 300 K).", "A spectrum might not resolve the strongest and the line at 263.1 cm⁻¹. As one line, they would have an efficiency of 658 × 10⁻⁹ per cm and steradian, but only vibrations that symmetry makes equal count as one line here.", "In the vibration at 264 cm⁻¹, with the largest move of an atom taken as 0.1 Å, the first-order changes of length include +0.03 to +0.05 Å for Li–S (2.44 to 2.46 Å long) and −0.09 to −0.01 Å for In–S (2.47 to 2.48 Å long).", "For the three strongest lines, the sites with at least 15% of the kinetic energy are: S1 (78%) in the A1 line at 264 cm⁻¹; S2 (70%) and In (21%) in the A1 line at 269 cm⁻¹; S2 (71%) and In (19%) in the B1 line at 263 cm⁻¹. An element's sites are numbered in the structure's order.", "With a least direct gap of only 2.76 eV in r²SCAN, the Raman strengths are rough, and in our test a gap of 1.2 eV gave ZnO the wrong strongest line. They grow fast as a gap narrows, so any error in the gap shows in them, and a laser of 2.33 eV that is near the real gap, or above it, gives other strengths, by resonance.", "Polar modes are given at their transverse frequencies, with only the Raman area that is scattered within about 15 cm⁻¹ of those. Their longitudinal and oblique waves scatter at other frequencies, up to 410 cm⁻¹, and are left out of the lines, the total and the shares."]}, "run_times": {"this_property": ["r²SCAN DFPT Γ-point phonons, permittivity and Born charges with their ground state (16 atoms, 48 k-points, further k-points of its own for the field's response): 43 s on 16 vCPUs (AMD EPYC).", "r²SCAN DFPT Raman tensors and χ⁽²⁾ with their ground state (16 atoms, 48 k-points, 150-point k-mesh for the density and further k-points of its own for the field's response): 3.5 min on 16 vCPUs (AMD EPYC).", "Together these used 67 vCPU-minutes."]}}